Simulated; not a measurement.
{"formula": "Bi2MnTe4", "space_group": "R-3m", "property": "the elastic constants, and the bulk, shear and Young's moduli", "method": {"name": "small strains, starting from the crystal as relaxed in RPBE", "program": "our DFT code", "run_in": "RPBE", "as_run": ["Our DFT code strained the relaxed crystal, in RPBE."], "by_quantity": ["elastic constant C₁₁, elastic constant C₁₂, elastic constant C₁₃, elastic constant C₃₃, elastic constant C₄₄, elastic constant C₆₆: RPBE; from a calculation that gave no moduli"], "in_general": "The cell is strained slightly along each independent direction, its atoms are relaxed, and the elastic constants are read from the stresses, in the ground state's own method and magnetic order. The moduli are Hill's means for a dense polycrystal at 0 K. They say how a perfect crystal gives at first, and nothing of when it yields or breaks. Our DFT code, VASP or ABINIT gives the forces and stresses, and our own scripts fit the constants to them. Outside our DFT code they also relax the atoms, and they correct VASP's stress for its cutoff."}, "notes": ["Our DFT code strained the relaxed crystal, in RPBE."], "caution": "Some of these results are doubtful; see the notes after them.", "values": {"bulk_modulus_in_GPa": null, "shear_modulus_in_GPa": null, "Young's_modulus_in_GPa": null}, "structure": {"cell": {"a": 4.399, "c": 49.605}, "sites": [["Bi", "6c", 0, 0, 0.4086], ["Mn", "3a", 0, 0, 0], ["Te", "6c", 0, 0, 0.1103], ["Te", "6c", 0, 0, 0.3022]], "relaxed_in": "RPBE", "starting_structure": "a measured one from the Crystallography Open Database"}, "notes_on_the_results": {"notes": ["Elastic constants in GPa (atoms relaxed under strains of about 1%, x along a and y in the plane of a and b, averaged over magnetic domains): C₁₁ = 41.6, C₁₂ = 12.3, C₁₃ = 0.6, C₃₃ = 1.6, C₄₄ = 0.1, C₁₄ = 0.0.", "No moduli are given, since the strain ε₄ costs too little to tell whether the crystal is mechanically stable."], "on_the_method": {"caveats": ["Its layers, chains or molecules are all but unbound in this functional, so its volume probably depends on where the relaxation stopped."]}}, "run_times": {"this_calculation": ["Our DFT code, RPBE relaxation in a fixed cell for the elastic constants, 9 runs (14 atoms, 96 k-points, spin-polarised): from 36 s (3 steps) to 4.0 min (6 steps) on 16 vCPUs, summing to 17 min.", "Our DFT code, RPBE single point for the elastic constants (14 atoms, 96 k-points, spin-polarised): 27 s on 16 vCPUs (AMD EPYC).", "Together these used 4.6 vCPU-hours."]}}